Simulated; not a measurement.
{"formula": "Zn(N3)2", "space_group": "P2_1/c", "property": "point defect", "of": {"defect": "P on N's site", "site": ["N", "4e", 0.4065, 0.5677, 0.8233]}, "method": {"name": "r²SCAN+rVV10 supercell at one k-point, searched from several starting structures in PBEsol, corrected for its size, and set against HSE06's band edges", "program": "VASP 6.6.1, with our DFT code for the band edges and the permittivity, and pydefect 0.10.1 for the correction", "known_error": "This sort of defect wasn't checked systematically, but donors' levels deeper than 0.1 eV were 0.4 eV from measured ones on average, and anion vacancies' 0.6 eV, and localised holes were up to 0.8 eV too deep; formation energies were 0.5 eV off for Schottky and Frenkel pairs, nearly all in halides, and a like calculation of neutral oxygen vacancies was 0.8 eV off."}, "notes": ["The remaining notes are on the crystal's structure and ground state.", "r²SCAN makes azides too stable beside N₂. So an azide can seem stable though the real one would release energy by giving off N₂.", "The gap in r²SCAN+rVV10 is typically 20 to 30% too narrow, by our tests."], "caution": "Some of these results are doubtful; see the notes after them.", "values": {"host_band_gap_eV": 4.91, "stable_charges": [1, 0, -1, -2], "transition_levels": [{"charges": "+1/0", "above_valence_band_eV": 1.35, "below_conduction_band_eV": 3.56, "kind": "hole localised at the defect"}, {"charges": "0/-1", "above_valence_band_eV": 2.67, "below_conduction_band_eV": 2.23}, {"charges": "-1/-2", "above_valence_band_eV": 3.66, "below_conduction_band_eV": 1.25}], "formation_energy_with_fermi_level_at_valence_band_top_eV": {"+1": 2.52, "0": 3.86, "-1": 6.54, "-2": 10.2}, "formation_energy_with_fermi_level_in_mid_gap_eV": 3.86, "growth_for_these_energies": {"chemical_potentials_from_elements_at_0_K_eV": {"P": -3.38, "N": 0.0}, "in_equilibrium_with": ["the phases into which the crystal would decompose, in its place", "solid Zn₃N₂ from the Materials Project", "solid Zn₂PN₃ from the Materials Project"]}, "unpaired_electrons": {"+1": 1, "0": 0, "-1": 1, "-2": 0}, "capture_of_a_carrier": {"charge_before": -1, "captures": "hole", "zero_phonon_line_eV": 2.67, "relaxation_energy_eV": 1.12, "mean_phonon_energy_meV": 77, "huang_rhys_factor": null, "classical_barrier_to_nonradiative_capture_eV": 0.54, "emission_peak_if_radiative_eV": 1.55, "emission_width_at_300_K_eV": 0.73}}, "structure": {"cell": {"a": 3.433, "b": 16.053, "c": 7.275, "beta": 111.31}, "sites": [["Zn", "4e", 0.0558, 0.0847, 0.1026], ["N", "4e", 0.1604, 0.5378, 0.6741], ["N", "4e", 0.1965, 0.74, 0.6392], ["N", "4e", 0.2962, 0.7016, 0.2324], ["N", "4e", 0.3633, 0.0961, 0.5355], ["N", "4e", 0.3938, 0.6386, 0.3318], ["N", "4e", 0.4065, 0.5677, 0.8233]], "relaxed_in": "r²SCAN+rVV10", "starting_structure": "a calculated one from the Materials Project"}, "ground_state": {"method": "r²SCAN+rVV10", "program": "our DFT code", "energy_above_hull_meV_per_atom": 405, "magnetic_order": "none"}, "notes_on_the_results": {"notes": ["Charges from +2 to −2 were calculated, in a supercell of 112 atoms whose images lie 9.1 Å apart. There, at one mean-value k-point, away from Γ, VASP relaxed 16 defect structures with PBEsol, and then, with r²SCAN+rVV10, the best at each charge that the defect held. A relaxation stops, often at its first step in the second functional, once it is predicted to gain under 4 meV more in the first or 8 meV in the second, and that gain is counted. One that runs out of steps may have up to 50 meV left. The size correction (after Kumagai and Oba) uses a static permittivity of 3.7 to 7.2 by axis. Of three sites it is on the one that is lowest at a charge of 0, by 0.18 and 0.51 eV in PBEsol. Its other charges were started only there, and on another site its levels may differ. Of the six sites that N has, only three were calculated.", "Aligned by the mean electrostatic potential, HSE06's valence-band top lies 0.51 eV below r²SCAN+rVV10's, and its conduction-band bottom 0.52 eV above r²SCAN+rVV10's, whose gap is 3.88 eV with the supercell's settings. Unless it is said below, a deep level stays put while those edges move, so its depth changes by that edge's shift.", "At the level (+1/0) the hole is localised on a single N (one with 1 P and 1 Zn neighbours). Its energy is taken from the orbital that it empties, in the distorted cell with that orbital filled, since r²SCAN would spread it out, and moves with the valence-band top from r²SCAN to HSE06.", "At a charge of 0, it has 2 N at 1.48 to 1.54 Å, where N had 2 N at 1.14 to 1.21 Å, and lies 0.6 Å off the site, and one N atom has moved 0.8 Å towards the defect's site. At a charge of −1, with one unpaired electron and 75% of the atoms' spin on three N, it has 3 N at 1.52 to 1.72 Å, where N had 2 N at 1.14 to 1.21 Å, and lies 0.8 Å off the site. At a charge of −2, it has 3 N at 1.52 to 1.70 Å, where N had 2 N at 1.14 to 1.21 Å, and lies 0.6 Å off the site, and one N atom has moved 0.8 Å towards the defect's site. At a charge of +1 the defect has the localised hole. 64% of its orbital is on one N, with 21% in all on two more N nearby. The first N's bond to P, of 1.48 Å, lengthens by 0.05 Å, and its bond to Zn, of 1.98 Å, lengthens by 0.18 Å. The N moves 0.20 Å relative to those neighbours. Another bond of 1.86 Å, between one N and one P, shortens by 0.17 Å. Farther out, one Zn at 5.68 Å moves most, by 0.80 Å.", "By these energies the crystal can't form from N₂ at 1000 K and 1 bar (−1.03 eV for N), so, of the growths that its competing phases allow, the one that needs the least of that gas is taken, whether or not it is the best. These energies put the crystal 370 meV per atom above its competing phases of other formulas, so it is taken as level with them, which narrows the chemical potentials' range or fixes them.", "At a charge of −1 the defect can capture a hole from the valence-band top, which frees 2.67 eV. The atoms then move, by 10.2 amu^½ Å in mass-weighted distance, and give 1.12 eV to phonons, so the emission peaks at 1.55 eV. Of that relaxation, 0.21 eV is the correction for the cell's size, mostly for the ions' polarisation beyond it. The motion and its forces are only those within the cell. By the forces that set off that motion, the phonons' mean energy is 77 meV, and so the Huang–Rhys factor is 15. That makes the band 0.69 eV wide at half its height in the cold, and 0.73 eV at 300 K. The two states' parabolas cross 0.54 eV up, which is the classical barrier to capture without light. Any error in HSE06's gap passes into these energies. Stiff modes rule the phonons' mean energy, and far softer ones the atoms' motion, so that Huang–Rhys factor can't be trusted. The hole is taken from its band's edge, though by this method it first traps itself in this crystal, by 0.77 eV, which would lower the zero-phonon line by as much. In our tests in GaN, this method's emission peaks were 0.15 to 0.9 eV too low.", "At a charge of −2 at least one starting structure didn't settle, or rearranged the whole cell, and is left out.", "By this method a hole also traps itself in the perfect crystal, by 0.77 eV, so no more than the rest of its depth binds it to the defect.", "No growth is in equilibrium with so unstable a crystal. Its own atoms' chemical potentials are on average 0.37 eV higher than those that are used, and one element's may be several times that, which would shift the formation energies, but not the levels.", "By this method, the last electron at a charge of −2 is bound hardly more deeply, if at all, than one that traps itself in the perfect crystal, which gains 1.44 eV with its self-interaction avoided. So it may belong or pass to the host, and that charge may not be stable. An electron that might trap itself beside it wasn't sought. Only the nearest neighbours are listed, so longer bonds may be left out. HSE06 often makes so wide a gap too narrow, by a few tenths of an eV or, in the widest, by over 2 eV, so levels may lie further from one edge or both than is given, and one just inside the true gap may be missed. The edges' error also passes into the formation energies of charged states, and of those with a shallow or localised carrier."]}, "run_times": {"this_property": ["Our DFT code, r²SCAN single point, 2 runs (28 atoms): 15 s (28 k-points) and 26 s (120 k-points) on 4 vCPUs (Intel Xeon).", "Our DFT code, r²SCAN single point with band energies, 2 runs (28 atoms): 10 s (48 k-points, bands at 4 k-points) and 17 s (28 k-points, bands at 75 k-points) on 16 vCPUs.", "Our DFT code, r²SCAN single point with band energies, 2 runs (28 atoms, 28 k-points): 17 s (bands at 36 k-points) and 17 s (bands at 10 k-points) on 4 vCPUs (Intel Xeon 6975P-C).", "Our DFT code, HSE06 single point with band energies (28 atoms, 18 k-points, bands at 5 k-points): 2.5 min on 16 vCPUs (AMD EPYC).", "Our DFT code, r²SCAN DFPT Γ-point phonons, permittivity and Born charges with their ground state (28 atoms, 28 k-points, further k-points of its own for the field's response): 2.4 min on 4 vCPUs (AMD EPYC 9R45).", "pydefect, finite-size charge corrections, 28 runs: 2 to 11 s each on 4 vCPUs, summing to 2.1 min.", "Its runs, timed or not, include those on the perfect crystal, and any on an element, but not those behind its hull of competing phases."]}}